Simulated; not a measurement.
{"formula": "FeMoCl6", "space_group": "P-31c", "property": "refractive index and optical absorption", "method": {"name": "r²SCAN+U+rVV10 by independent particles, moved to HSE06's gap, without excitons, local fields, phonons or spin–orbit coupling", "program": "dft", "known_error": "We have no test on magnets, and in our tests on 54 other crystals with direct gaps over 1.2 eV, it missed the refractive index measured below the gap by 3% on average."}, "notes": ["In a magnet one shift for all transitions is crude, and those within an ion's own shell, which colour many such crystals, are missing. Local fields would lower the index and the absorption most for light polarised perpendicular to its layers. In our tests on four layered semiconductors, that index less the one within the layers was 0.2 to 0.6 too high, so a large birefringence may be half the real one, and a small one many times too small or of the wrong sign.", "The onsets share the error of HSE06's gap. In our tests on 44 magnetic insulators of 3d metals, HSE06 missed the measured gap, mostly an edge of absorption, by 0.7 eV on average, and was usually too wide.", "The remaining notes are on the crystal's structure and ground state.", "r²SCAN+U+rVV10 can choose the wrong magnetic order, or give one to a crystal that really has none."], "caution": "The crystal's structure or ground state is in some doubt; see the notes after the results.", "structure": {"cell": {"a": 6.159, "c": 11.587}, "sites": [["Fe", "2a", 0, 0, 0.25], ["Mo", "2c", "1/3", "2/3", 0.25], ["Cl", "12i", 0.0123, 0.3251, 0.1314]], "relaxed_in": "r²SCAN+U+rVV10 (U = 2.5 eV on Fe and 2.7 eV on Mo)", "starting_structure": "a calculated one from the Open Quantum Materials Database"}, "values": {"refractive_index_at_long_wavelengths": 2.12, "electronic_permittivity": 4.49, "refractive_index_at_589_nm": 2.04, "refractive_index_at_589_nm_by_polarisation": {"across c": 2.11, "along c": 1.9}, "birefringence_at_long_wavelengths": 0.119, "birefringence_at_589_nm": 0.211, "abbe_number": null, "onset_of_direct_absorption_at_1_per_μm_eV": 1.89, "onset_above_band_gap_eV": 0.05, "onset_of_direct_absorption_at_10_per_μm_eV": 1.96, "direct_absorption_at_589_nm_per_μm": 12, "efficiency_of_an_ideal_solar_cell_0.5_μm_thick_by_direct_absorption_percent": 24.0}, "ground_state": {"method": "r²SCAN+U+rVV10", "program": "dft", "energy_above_hull_meV_per_atom": 0, "magnetic_order": "antiferromagnetic", "kind_of_order_is_decided_in_this_method": false}, "notes_on_the_results": {"notes": ["Every transition is moved up by 0.08 eV, which makes the least direct gap 1.88 eV, as in HSE06. The band gap in HSE06 is 1.84 eV, and without phonons nothing is absorbed between the two.", "The transition across r²SCAN+U+rVV10's least direct gap, at M, is forbidden or nearly so: its Kane energy 2|p|²/m is under 0.01 eV. No transition at that point up to 3.0 eV higher has a mean Kane energy of 1 eV. But absorption is strong just above that gap, so the transition across the least direct gap doesn't describe the edge.", "The polarisations' onsets lie close together: their spread, from where one reaches 1 per μm to where all do, is 0.02 eV.", "Up to 9 eV, the mean ε₂, smoothed by 0.1 eV, has 6 peaks, of which the lowest in energy and the most prominent are 2.1 at 2.1 eV, 2.4 at 3.2 eV, 4.2 at 6.4 eV and 2.9 at 7.4 eV.", "Light of 589 nm lies above the direct gap, so the index there is the real part of a complex one, which we haven't tested and which can change fast with the wavelength. The mean index doesn't rise from 656 nm to 486, where it is 2.62 and 2.27, so it has no Abbe number.", "Sunlight (AM1.5G) offers 18.6 mA/cm² above the band gap of 1.84 eV, of which a film 500 nm thick on a mirror, with no reflection at its front, absorbs 17.0. With only the radiative loss of a perfect absorber with that gap, a film's efficiency would be 24.0%.", "The remaining notes are on the crystal's structure and ground state.", "The magnetic order is undecided, since the lowest states are too close to rank with confidence.", "The gap depends on the order: in r²SCAN+U+rVV10 and on the same k-points, another state, with a net moment of 2.0 μB per formula unit, has a gap that is 0.12 eV narrower.", "The gap in r²SCAN+U+rVV10 may be too narrow, but a U on Mo or W can also open a gap in a crystal that is really a metal."]}, "run_times": {"this_property": ["HSE06 single point with band energies (16 atoms, 32 k-points, bands at 1 k-point, spin-polarised): 37 s on 16 vCPUs (AMD EPYC).", "PBEsol+U single point (16 atoms, 12 k-points, spin-polarised): 26 s on 4 vCPUs (Intel Xeon).", "HSE06 single point (16 atoms, 32 k-points, spin-polarised): 34 s on 16 vCPUs (AMD EPYC).", "r²SCAN+U+rVV10 single point with independent-particle optics (16 atoms, 144 k-points, 163 bands, k·p interpolation between the k-points, spin-polarised): 52 s on 16 vCPUs (AMD EPYC).", "r²SCAN+U+rVV10 single point with independent-particle optics (16 atoms, 144 k-points, 1 k-point for the optics, 48 empty bands, spin-polarised): 60 s on 16 vCPUs (Intel Xeon).", "Together these used 51 vCPU-minutes."]}}